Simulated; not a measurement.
{"formula": "InSe", "space_group": "R3m", "property": "a dopant's or impurity's charge states, levels and formation energy", "of": {"defect": "interstitial Pt"}, "series": ["Guests between the atoms in InSe (R3m)", "Pt between the atoms in different crystals"], "results": {"r²SCAN+rVV10": {"method": {"name": "r²SCAN+rVV10 supercell at one k-point, searched from several starting structures in PBEsol, corrected for its size, and set against HSE06's band edges, with the energies of the states that are stable or nearly so from a larger supercell of 128 atoms at four k-points", "program": "VASP 6.6.1 for the supercells and the alignment of the band edges, and our DFT code for the host's permittivities, gap in HSE06 and competing phases, with our own scripts for the search, the relaxations and the size correction", "known_error": "As it's run here, against 10 measured levels of interstitials (all in Si or Ge), this method was 0.08 eV off on average, or 7% of the gap (18% at worst), where guessing mid-gap is 27% off. Any that it didn't find in the gap (2) count as at its edge. That passed our mark. As it's run here, against 33 measured levels of 4d and 5d metals on a site (21 in Si or Ge), this method was 0.18 eV off on average, or 14% of the gap (35% at worst), and mostly too high, where guessing mid-gap is 26% off. Any that it didn't find in the gap (5) count as at its edge. That passed our mark. The tests of the method as it's run here weren't blind: the calculation, and our rules for which values count, were refined after results on those cases had been seen, though nothing was fitted to them. Formation energies were checked only for 8 interstitial 3d metals in Si, and were 0.43 eV (16%) from measured ones on average, and mostly too low.", "formation_energies": "They are VASP's, all lowered by 0.01 eV, which is our DFT code's difference from it on single points at a charge of 0, each with its own elements. That is because VASP's PAW files here are lighter."}, "values": {"host_band_gap_in_HSE06_eV": 1.16, "stable_charges": [1, 0], "transition_levels": [{"charges": "+1/0", "above_valence_band_eV": 0.0, "below_conduction_band_eV": 1.15}], "formation_energy_with_fermi_level_at_valence_band_top_eV": {"+2": 1.34, "+1": 1.16, "0": 1.16, "-1": 2.54}, "formation_energy_with_fermi_level_in_mid_gap_eV": 1.16, "growth_for_these_energies": {"favours_the_defect": "most", "chemical_potentials_from_elements_at_0_K_eV": {"Pt": -0.67}, "in_equilibrium_with": ["solid PtIn₂ from the Materials Project", "solid In₂Se₃ (structure from our own calculations)"]}, "unpaired_electrons": {"+1": 1, "0": 0}}, "bader_charges": {"method": "Bader's partition of r²SCAN+rVV10's density in our DFT code, on VASP's structures and spins, in units of e. They are usually much smaller than formal charges.", "by_the_cell's_charge": {"+1": {"guest": -0.72, "nearest_neighbours": [{"element": "In", "count": 6, "mean_charge": 0.86, "in_the_perfect_crystal": 0.77}, {"element": "Se", "count": 2, "mean_charge": -0.59, "in_the_perfect_crystal": -0.77}]}, "0": {"guest": -1.08, "nearest_neighbours": [{"element": "In", "count": 6, "mean_charge": 0.9, "in_the_perfect_crystal": 0.77}, {"element": "Se", "count": 1, "mean_charge": -0.64, "in_the_perfect_crystal": -0.77}]}}}, "second_code": {"method": "Our DFT code repeated the stable states in r²SCAN+rVV10 as single points on VASP's structures and spins, with its own PAW files and its own energies of the elements. It then searched each for a lower electronic state, with the spin free and the atoms held. The structures, the band edges, any change in a larger supercell and any hydrogen-like estimate are taken from the first calculation, so those aren't checked.", "levels_above_valence_band": {"(+1/0)": {"VASP_eV": 0.0, "dft_eV": 0.0, "difference_as_percent_of_the_gap": -0.1}}, "formation_energy_from_the_elements_in_mid_gap": {"VASP_eV": 0.5, "dft_eV": 0.48, "difference_as_percent": -3.0}, "search_by_charge": {"+1": "It found no state more than 0.05 eV lower.", "0": "It found no state more than 0.05 eV lower."}}}, "HSE06": {"method": {"name": "HSE06 supercell at one k-point, with the atoms relaxed from where r²SCAN+rVV10 left them after a search in PBEsol, and corrected for its size, with r²SCAN+rVV10's changes of energy in a larger supercell of 128 atoms at four k-points", "program": "Our DFT code, after the semilocal runs in VASP 6.6.1, with our own scripts for the search, the relaxations and the size correction", "known_error": "As it's run here, against 9 measured levels of interstitials (all in Si or Ge), this method was 0.13 eV off on average, or 12% of the gap (28% at worst), where guessing mid-gap is 26% off. Any that it didn't find in the gap (2) count as at its edge. That missed our pass mark, since it lacked over a fifth of the levels. It gave no value for 1 more. As it's run here, against 33 measured levels of 4d and 5d metals on a site (21 in Si or Ge), this method was 0.12 eV off on average, or 10% of the gap (32% at worst), and mostly too high, where guessing mid-gap is 26% off. Any that it didn't find in the gap (6) count as at its edge. That passed our mark. The tests of the method as it's run here weren't blind: the calculation, and our rules for which values count, were refined after results on those cases had been seen, though nothing was fitted to them."}, "values": {"host_band_gap_eV": 1.14, "stable_charges": [0], "transition_levels": []}}, "DD-RSH-CAM": {"method": {"name": "DD-RSH-CAM supercell at one k-point, with the atoms relaxed from where r²SCAN+rVV10 left them after a search in PBEsol, and corrected for its size, with r²SCAN+rVV10's changes of energy in a larger supercell of 128 atoms at four k-points", "program": "Our DFT code, after the semilocal runs in VASP 6.6.1, with our own scripts for the search, the relaxations and the size correction", "known_error": "As it's run here, against 9 measured levels of interstitials (all in Si or Ge), this method was 0.23 eV off on average, or 20% of the gap (54% at worst), and mostly too high, where guessing mid-gap is 26% off. Any that it didn't find in the gap (2) count as at its edge. That missed our pass mark, since it lacked over a fifth of the levels. It gave no value for 1 more. As it's run here, against 31 measured levels of 4d and 5d metals on a site (21 in Si or Ge), this method was 0.17 eV off on average, or 13% of the gap (32% at worst), and mostly too high, where guessing mid-gap is 25% off. Any that it didn't find in the gap (6) count as at its edge. That passed our mark. It gave no value for 2 more. The tests of the method as it's run here weren't blind: the calculation, and our rules for which values count, were refined after results on those cases had been seen, though nothing was fitted to them."}, "values": {"host_band_gap_eV": 1.45, "stable_charges": [1, 0], "transition_levels": [{"charges": "+1/0", "above_valence_band_eV": 0.13, "below_conduction_band_eV": 1.31}]}}}, "agreement": "The functionals r²SCAN+rVV10, HSE06 and DD-RSH-CAM disagree on whether this defect can turn positive (a donor level): in r²SCAN+rVV10 and DD-RSH-CAM it is stable at a charge of +1 and 0; in HSE06 at 0. A level counts here however deep it is, and needn't dope the crystal. The one level that can be compared is (+1/0): r²SCAN+rVV10 and DD-RSH-CAM put it 0% and 9% of the way up their gaps, and differ by 9% of the gap. These results aren't independent: the hybrids start from r²SCAN+rVV10's structures and spins, or from each other's, and try no other charge, and r²SCAN+rVV10 takes HSE06's band edges.", "formation_energy_from_the_elements_in_mid_gap": {"about": "The guest comes from its element at 0 K, and any atom that it replaces returns to its own, so no compound limits their chemical potentials. The Fermi level is in the middle of HSE06's gap, and each method has its own lowest charge there. The elements have r²SCAN's structures and magnetic orders in each method, but for weak moments and moves worth under 0.05 eV, and any change that r²SCAN found in a larger supercell is added in each. Unless it's noted otherwise, the r²SCAN and rev-vdW-DF2 values are VASP's, shifted by our DFT code's difference from it on single points in r²SCAN. The HSE06 value comes from the same code and supercells as its levels, with no dispersion forces. The rev-vdW-DF2 value comes from single points in VASP on r²SCAN's structures and spins, at each charge within 0.5 eV of the lowest in r²SCAN. HSE06's and rev-vdW-DF2's formation energies haven't been checked against measurements. HSE06's value rests on elemental Pt, and a hybrid is poorly suited to a metal with partly filled d bands.", "r²SCAN+rVV10": {"program": "VASP, shifted towards our DFT code", "charge": 0, "energy_eV": 0.48}, "HSE06": {"program": "our DFT code", "charge": 0, "energy_eV": 0.24, "by_charge_with_fermi_level_at_valence_band_top_eV": {"0": 0.24}}, "rev-vdW-DF2": {"program": "VASP, shifted towards our DFT code", "charge": 0, "energy_eV": 0.54}, "agreement": {"on_the_sign": "they agree", "spread_eV": 0.3, "spread_as_percent_of_the_mean_size": 71}}, "explaining_quantities": {"about": "These are for the first supercell, and the charges that came out stable, except those whose energy is only an estimate. Each functional relaxes from the last one's structure, and stops once it's predicted to gain under 8 meV more (16 in r²SCAN, after its first step), so distances may be a few hundredths of an Å off its own minimum, or still the last one's. One k-point can split bonds that should be equal, by as much as 6% for a soft centre in a narrow gap, and so a splitting of that size doesn't show a real distortion. A guest's move off its site may be false too. Orbitals are Kohn–Sham ones at the supercell's one k-point, which misses the band edges, and count from that functional's own valence-band top with no correction for the cell's charge, so they aren't transition levels. The nearest atoms needn't all be bonded.", "host_band_edges_on_r²SCAN+rVV10's_structure_with_the_mean_potentials_aligned": {"r²SCAN+rVV10": {"valence_band_top_eV": 0.0, "conduction_band_bottom_eV": 0.79}, "HSE06": {"valence_band_top_eV": -0.2, "conduction_band_bottom_eV": 0.96}}, "host_static_permittivity_in_r²SCAN_principal_values": [7.6, 10.7, 10.7], "r²SCAN+rVV10": {"moments_and_shares": "within VASP's atomic spheres", "by_charge": {"+1": {"no_atom_moved_in_this_functional": true, "nearest_atoms_Å": {"Se": [2.61, 2.62], "In": [2.81, 2.81, 2.81, 2.82, 2.83, 2.83]}, "largest_move_of_a_host_atom_Å": 0.12, "the_cell's_moment_μB": 1, "moment_on_the_guest_μB": 0.14, "highest_filled_orbital": {"eV": 0.05, "percent_on_the_guest": 15}, "lowest_empty_orbital": {"eV": 0.26, "percent_on_the_guest": 20}}, "0": {"nearest_atoms_Å": {"In": [2.63, 2.64, 2.64, 2.7, 2.7, 2.7], "Se": [2.87]}, "largest_move_of_a_host_atom_Å": 0.67, "the_cell's_moment_μB": 0, "highest_filled_orbital": {"eV": -0.1, "percent_on_the_guest": 8}, "lowest_empty_orbital": {"eV": 1.33, "percent_on_the_guest": 10}}}}, "HSE06": {"moments_and_shares": "Hirshfeld's and Voronoi's, in our DFT code", "by_charge": {"0": {"nearest_atoms_Å": {"In": [2.63, 2.64, 2.64, 2.7, 2.7, 2.7], "Se": [2.83]}, "largest_move_of_a_host_atom_Å": 0.67, "the_cell's_moment_μB": 0, "highest_filled_orbital": {"eV": -0.1, "percent_on_the_guest": 5}, "lowest_empty_orbital": {"eV": 1.77, "percent_on_the_guest": 6}}}}, "DD-RSH-CAM": {"moments_and_shares": "Hirshfeld's and Voronoi's, in our DFT code", "by_charge": {"+1": {"nearest_atoms_Å": {"Se": [2.6, 2.6], "In": [2.82, 2.82, 2.82, 2.83, 2.83, 2.83]}, "largest_move_of_a_host_atom_Å": 0.12, "the_cell's_moment_μB": 1, "moment_on_the_guest_μB": 0.19, "highest_filled_orbital": {"eV": 0.05, "percent_on_the_guest": 9}, "lowest_empty_orbital": {"eV": 0.87, "percent_on_the_guest": 15}}, "0": {"nearest_atoms_Å": {"In": [2.63, 2.64, 2.64, 2.7, 2.7, 2.71], "Se": [2.84]}, "largest_move_of_a_host_atom_Å": 0.64, "the_cell's_moment_μB": 0, "highest_filled_orbital": {"eV": -0.13, "percent_on_the_guest": 5}, "lowest_empty_orbital": {"eV": 2.03, "percent_on_the_guest": 6}}}}}, "structure": {"host": {"relaxed_in": "r²SCAN+rVV10", "relaxed_by": "our DFT code", "cell": {"a": 4.019, "c": 25.252}, "sites": [["In", "3a", 0, 0, 0], ["In", "3a", 0, 0, 0.1103], ["Se", "3a", 0, 0, 0.2832], ["Se", "3a", 0, 0, 0.4938]], "starting_structure": "a calculated one from the Materials Project"}, "defect_in_r²SCAN+rVV10": {"supercell_vectors_Å": [[-8.038, 2.32, -8.417], [-2.01, -8.122, -8.417], [-10.048, 1.16, 8.417]], "the_16_nearest_atoms_from_the_guest_by_charge_Å": {"+1": [["Se", 0.01, 0.01, -2.61], ["Se", 0.01, 0.01, 2.62], ["In", 0.01, -2.42, -1.42], ["In", -2.11, 1.21, 1.42], ["In", 0.0, -2.43, 1.42], ["In", -2.11, 1.22, -1.42], ["In", 2.12, 1.22, 1.42], ["In", 2.11, 1.23, -1.42], ["In", -4.01, -2.31, -1.38], ["Se", -1.99, 3.5, 2.69], ["Se", -2.03, -3.5, -2.67], ["In", -4.02, -2.32, 1.4], ["Se", 2.04, -3.48, -2.69], ["Se", -1.99, 3.51, -2.69], ["Se", 2.04, -3.48, 2.69], ["In", 4.03, -2.32, -1.39]], "0": [["In", 1.95, 1.14, -1.36], ["In", -0.02, -2.27, -1.36], ["In", -1.97, 1.12, -1.36], ["In", -1.76, 1.01, 1.77], ["In", -0.01, -2.03, 1.78], ["In", 1.74, 1.01, 1.81], ["Se", -0.02, -0.01, -2.87], ["Se", -0.03, -0.01, 3.56], ["Se", -2.03, 3.5, -2.43], ["Se", 4.04, 0.0, -2.45], ["Se", 2.01, -3.51, -2.45], ["Se", -4.06, -0.02, -2.44], ["Se", 2.02, 3.51, -2.47], ["Se", -2.04, -3.51, -2.46], ["In", 4.01, -2.32, -1.18], ["In", -4.03, -2.34, -1.15]]}}}, "notes": {"on all the methods": ["Charges from +4 to −2 were calculated, in a supercell of 48 atoms whose images lie 11.9 Å apart. There, at one mean-value k-point, away from Γ, VASP relaxed 150 defect structures with PBEsol, and then, with r²SCAN+rVV10, the best at each charge that the defect held. A relaxation stops, often at its first step in the second functional, once it is predicted to gain under 4 meV more in the first or 8 meV in the second (16 after its first step), and that gain is counted. One that runs out of steps may have up to 50 meV left. The size correction (after Kumagai and Oba) uses a static permittivity of 7.6 to 10.7 by axis. Of the structures in PBEsol, 96 began from random places, at charges of +2, +1, 0 and −1, and 25 of these came to no usable end. An earlier best structure at each such charge was also relaxed further in PBEsol, towards a tolerance of 0.2 meV. Where PBEsol left other forms near the best there, the lowest few were relaxed in r²SCAN+rVV10 too. Last, eight in PBEsol began from the best structure of a nearby charge. That stage, with its finds carried to nearby charges, lowered the first supercell's own state by 0.20 eV at 0 and 0.39 eV at −1. Since the first supercell's size can decide between close structures, one more of them, at a charge of +2, was relaxed in r²SCAN+rVV10 in a larger one too. No clearly lower state came of that. Its best at −2 was so far from stable in PBEsol that it was taken no further.", "Only its likeliest places and some random ones were calculated, so a lower one may have been missed.", "A guest that takes a host atom's site, and leaves that atom between the others, can count as this defect too, but the search often misses such forms. The values aren't compared with those of the two as separate defects, which may cost less.", "Only the nearest neighbours are listed, so longer bonds may be left out.", "Every value leaves out spin–orbit coupling, which in r²SCAN+rVV10 narrows the host's gap by 0.02 eV (3%). It is strong in the 5d shell of Pt, so any level or spin that involves that shell is less sure.", "The host was relaxed with its symmetry kept. On a coarser k-mesh that both codes took, VASP's gap with the supercell's PAW files differs from our DFT code's in HSE06 by −0.017 eV (−1.5%), and in DD-RSH-CAM by −0.008 eV (−0.5%).", "DD-RSH-CAM's share of exact exchange comes from the electronic permittivity in r²SCAN, and wasn't made self-consistent. Fitted to the screening in the random-phase approximation on r²SCAN's bands, its inverse range is 1.18 Å⁻¹.", "The search can still miss a lower structure. In 91 settled defects of a random sample, twelve further random starting structures at each charge that they held lowered the least energy at some Fermi level by over 0.1 eV in 11, in r²SCAN's first supercell. The median of those falls was 0.4 eV (17% of the gap), and the largest 1.9 eV. Counting unstable charges too, 27 of 424 states fell by over 0.1 eV. This record's search had one more round than was tested there, and how often that still misses a structure wasn't measured.", "At a charge of 0 and −1, the search's last stage replaced its earlier state, for a gain of under 0.5 eV. That earlier state could still be the lower in a larger supercell or a hybrid.", "To scale any error here, 0.1 eV is 8.7% of this crystal's gap in HSE06. The tests and other runs of ours that the methods' notes cite mostly used earlier builds of the programs."], "on r²SCAN+rVV10": ["Aligned by the mean electrostatic potential, HSE06's valence-band top lies 0.20 eV below r²SCAN+rVV10's, and its conduction-band bottom 0.17 eV above r²SCAN+rVV10's, whose gap is 0.79 eV with the supercell's settings. Unless it is said below, a deep level stays put while those edges move, so its depth changes by that edge's shift.", "With r²SCAN+rVV10, VASP also relaxed the states that are stable or nearly so in a larger supercell, of 128 atoms whose images lie 16.1 Å apart, and corrected them likewise. That changed their energies by +0.17 eV at +2, +0.09 eV at +1, +0.02 eV at 0 and +0.05 eV at −1. In that cell they and the perfect crystal were last relaxed with four k-points in place of one, which by itself changed their energies by up to 0.08 eV. The results include those changes, while the structures are the first cell's. Any other charge takes the change of the nearest one that was repeated. Counting from the valence-band top, the first cell alone gave (+1/0) at 0.07 eV.", "No negative state was found to be stable in the gap (though the crossing (0/−1) lies only 0.23 eV inside the conduction band).", "At a charge of +1, with one unpaired electron, it has 2 Se at 2.62 Å and 6 In at 2.82 Å. At a charge of 0, it has 6 In at 2.63 to 2.70 Å and 1 Se at 2.87 Å.", "From its element at 0 K, whatever else that would form, it costs 0.67 eV less.", "Where Pt has a partly filled d or f shell, its levels are less sure, since r²SCAN misplaces such a shell.", "These numbers aren't settled, and are only for information. With the Fermi level at the valence-band top, the formation energy came out at 5.27 eV at a charge of +4.", "With the Fermi level at the valence-band top, the formation energy is 3.63 eV at a charge of +3. By these runs that charge is never stable, and in a larger cell the defect may not keep it.", "At a charge of +2, where it isn't stable, the last carriers may be the band's own, which only so small a cell holds near the defect. The level (+1/0) lies inside r²SCAN's own valence band, and would leave the gap if it moved with that edge to HSE06's. The level (+1/0) lies so near the valence-band top that the charge +1 may not be stable.", "The chemical potentials rest on energies at 0 K in r²SCAN+rVV10, by our DFT code, of the elements, the host and any competing phases, each relaxed within its symmetry and searched for lower magnetic states in small cells. Those phases were picked from lists of known and predicted crystals by earlier calculations and learned potentials' estimates, so one may have been missed. Unmeasured cells that seem to be only the host with a little of the guest weren't counted."], "on HSE06": ["Our DFT code then relaxed the perfect cell and six of the defect's structures in HSE06, on the same lattice but without dispersion forces. The perfect cell's atoms moved by up to 0.02 Å, which gained 0.04 eV, and the defect's structures were given the same moves beforehand. The valence-band top and the gap of 1.15 eV are HSE06's by our DFT code for the crystal's own cell, whose atoms were relaxed likewise, but on a k-mesh and with its symmetry kept. That narrowed the gap by 0.01 eV.", "At each structure's end our DFT code searched for a lower electronic state, with the net spin free. The atoms were held in that search, so it can miss a state that is lower only once they have moved. For the states that count it found none more than 0.03 eV lower.", "With r²SCAN+rVV10, VASP also relaxed the states that are stable or nearly so in a larger supercell, of 128 atoms whose images lie 16.1 Å apart, and corrected them likewise. That changed their energies by +0.17 eV at +2, +0.09 eV at +1, +0.02 eV at 0 and +0.05 eV at −1. In that cell they and the perfect crystal were last relaxed with four k-points in place of one, which by itself changed their energies by up to 0.08 eV. HSE06 wasn't run in that cell, and its energies at those charges are given the same changes. Any other charge takes the change of the nearest one that was repeated.", "The defect is neutral at every Fermi level, with no level found in the gap. No positive state was found to be stable in the gap (though +1 misses by under 0.01 eV). No negative state was found to be stable in the gap (though the crossing (0/−1) lies only 0.32 eV inside the conduction band).", "Counting from the valence-band top, the study from r²SCAN+rVV10's energies, in HSE06's gap of 1.16 eV on r²SCAN's structure, has (+1/0) at 0.00 eV.", "At a charge of 0, it has 6 In at 2.63 to 2.70 Å and 1 Se at 2.83 Å.", "At a charge of +2 it can rearrange, but the best such structure that was found misses being stable by 0.24 eV where it comes nearest: it has 2 Se at 2.60 Å and 6 In at 2.81 to 2.84 Å.", "The defect's own relaxation in HSE06 gained 0.02 eV at +4, 0.01 eV at +3, 0.01 eV at +2, 0.01 eV at +1, 0.01 eV at 0 and 0.01 eV at −1.", "Where Pt has a partly filled d or f shell, its levels are less sure, since its starting structures and spins come from semilocal functionals, and a hybrid too can misplace such a shell."], "on DD-RSH-CAM": ["Our DFT code then relaxed the perfect cell and six of the defect's structures in DD-RSH-CAM, on the same lattice but without dispersion forces. The perfect cell's atoms moved by up to 0.01 Å, which gained 0.04 eV, and the defect's structures were given the same moves beforehand. The valence-band top and the gap of 1.45 eV are DD-RSH-CAM's by our DFT code for the crystal's own cell, whose atoms were relaxed likewise, but on a k-mesh and with its symmetry kept. That narrowed the gap by 0.03 eV. DD-RSH-CAM's share of exact exchange falls from 100% at short range to 14% at long range, which is the inverse of the crystal's electronic permittivity, and is half way between at 0.4 Å.", "At each structure's end our DFT code searched for a lower electronic state, with the net spin free. The atoms were held in that search, so it can miss a state that is lower only once they have moved. For the states that count it found none more than 0.03 eV lower.", "With r²SCAN+rVV10, VASP also relaxed the states that are stable or nearly so in a larger supercell, of 128 atoms whose images lie 16.1 Å apart, and corrected them likewise. That changed their energies by +0.17 eV at +2, +0.09 eV at +1, +0.02 eV at 0 and +0.05 eV at −1. In that cell they and the perfect crystal were last relaxed with four k-points in place of one, which by itself changed their energies by up to 0.08 eV. DD-RSH-CAM wasn't run in that cell, and its energies at those charges are given the same changes. Any other charge takes the change of the nearest one that was repeated.", "As the Fermi level rises through the gap, the defect's charge goes from +1 to 0. (+1/0) lies 0.13 eV above the valence-band top and 1.31 eV below the conduction-band bottom. No negative state was found to be stable in the gap (though the crossing (0/−1) lies only 0.17 eV inside the conduction band).", "Counting from the valence-band top, the study from r²SCAN+rVV10's energies, in HSE06's gap of 1.2 eV, has (+1/0) at 0.00 eV. That puts (+1/0) 1.15 eV below HSE06's conduction-band bottom.", "At a charge of +1, with one unpaired electron, it has 2 Se at 2.60 Å and 6 In at 2.83 Å. At a charge of 0, it has 6 In at 2.63 to 2.71 Å and 1 Se at 2.84 Å.", "In DD-RSH-CAM some of the charge is in a band at a charge of +4 and +3, so those are left out.", "The defect's own relaxation in DD-RSH-CAM gained 0.02 eV at +2, 0.01 eV at +1, 0.01 eV at 0 and 0.01 eV at −1.", "Where Pt has a partly filled d or f shell, its levels are less sure, since its starting structures and spins come from semilocal functionals, and a hybrid too can misplace such a shell."]}, "run_times": ["HSE06 single point, with a search for lower states, in our DFT code (48 atoms): 267 s on 8 vCPUs (AMD EPYC).", "HSE06 relaxation, with a search for lower states, in our DFT code, 7 runs (48 to 49 atoms): 205 to 1,957 s each on 8 vCPUs (Intel Xeon).", "HSE06 band edges of the host in our DFT code, 2 runs (4 atoms): 10 to 22 s each on 16 vCPUs (Intel Xeon).", "HSE06 relaxation of the host's own cell in our DFT code (4 atoms): 19 s on 8 vCPUs (Intel Xeon).", "DD-RSH-CAM single point, with a search for lower states, in our DFT code (48 atoms): 347 s on 8 vCPUs (AMD EPYC).", "DD-RSH-CAM relaxation, with a search for lower states, in our DFT code, 7 runs (48 to 49 atoms): 335 to 2,265 s each on 8 vCPUs (Intel Xeon).", "DD-RSH-CAM band edges of the host in our DFT code, 2 runs (4 atoms): 13 to 27 s each on 16 vCPUs (Intel Xeon).", "DD-RSH-CAM relaxation of the host's own cell in our DFT code (4 atoms): 23 s on 8 vCPUs (Intel Xeon).", "HSE06 single point of a reference in our DFT code (1 atoms): 9 s on 8 vCPUs (AMD EPYC).", "r²SCAN+rVV10 single point, with a search for lower states, in our DFT code, 3 runs (48 to 49 atoms): 76 to 218 s each on 8 vCPUs (AMD EPYC, Intel Xeon).", "r²SCAN+rVV10 single point of a reference in our DFT code (1 atoms): 4 s on 8 vCPUs (AMD EPYC)."]}